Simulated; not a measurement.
{"formula": "BaLaPt10", "space_group": "Pmmm", "property": "Bader charges", "method": {"name": "r²SCAN, with Bader's analysis of the density", "program": "our DFT code", "known_error": "In our tests on over 100 crystals, our DFT code's and VASP's mean charges of an element differed by 0.01 e in the median, and by about 0.3 e at most, in perchlorates, where our DFT code's match a calculation with all the electrons."}, "notes": ["Sites are numbered by element in the order of the structure's list, and are given only where an element's atoms differ by 0.05 e or more.", "A Bader charge is not an oxidation state: in a salt it's usually smaller, and in an alloy it also counts how the atoms share the space.", "Our own script averages the atoms' charges, and gives any maximum of the density on a bond between two like atoms of a non-metal or metalloid to those atoms.", "Electrons between the atoms, as in an electride, count as an atom's unless the density has a maximum there.", "The values leave out spin–orbit coupling."], "structure": {"cell": {"a": 4.357, "b": 5.503, "c": 9.524}, "sites": [["Ba", "1a", 0, 0, 0], ["La", "1g", 0, 0.5, 0.5], ["Pt", "1d", 0.5, 0, 0.5], ["Pt", "1f", 0.5, 0.5, 0], ["Pt", "2q", 0, 0, 0.3379], ["Pt", "2r", 0, 0.5, 0.1724], ["Pt", "4v", 0.5, 0.2532, 0.256]], "relaxed_in": "r²SCAN", "starting_structure": "a calculated one from the Alexandria database"}, "values": {"mean_charges_e": {"Ba": 1.36, "La": 1.81, "Pt": -0.32}, "charges_of_unlike_sites_e": {"Pt1": -0.29, "Pt2": -0.31, "Pt3": -0.35, "Pt4": -0.33, "Pt5": -0.3}, "mean_basin_volumes_Å3": {"Ba": 22.3, "La": 20.0, "Pt": 18.6}}, "ground_state": {"method": "r²SCAN", "program": "our DFT code", "energy_above_hull_meV_per_atom": 0, "magnetic_order": "none"}, "run_times": {"this_property": ["Our DFT code, r²SCAN single point with Bader charges (12 atoms, 392 k-points): 19 s on 16 vCPUs (AMD EPYC)."]}}